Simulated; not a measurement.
{"what": "Modifying a surface, as before an etch: added Br, on bare VN(100)", "coverage": "1 Br atom in the cell, which is 1.5 per nm², or 1/8 for each (1×1) cell of the unreconstructed face", "series": "The coverage changes, through 1, 2, 4, 6, 8 and 12 in the cell.", "method": "Plane-wave PAW DFT in our DFT code, with a smooth cutoff centred on 570 eV, a shifted 4×4 mesh, a dipole correction, and Gaussian smearing of 0.2 eV, extrapolated to zero. Slabs and gases were relaxed in r²SCAN+rVV10. RPBE and rev-vdW-DF2 are single points on the r²SCAN+rVV10 structures and lattice, and of those only rev-vdW-DF2 has dispersion. The cell keeps the untreated lattice, so a modified layer can be strained. Energies have no zero-point, thermal or spin–orbit terms, and none is a barrier. Each slab's energy had a search for lower electronic states, spin-polarised ones included. Each gas is the lowest of a few shapes, in each functional's own lowest spin, which needn't be the measured ground state.", "starting_surface": "V₃₂N₃₂, over 67.0 Å². The slab was cut from the bulk crystal, with 4 atomic layers. The lowest 2 are held at the bulk's places.", "search": "Basin hopping with short anneals, on the learned potentials PET-MAD-XS and PET-MAD-S (1.6), which have no spin, tried 4,598 structures, with the added atoms on the surface, in its bonds and beneath it. The lowest structures with other added elements were also tried here, first on a learned potential. The surface's own atoms could move, but none was added or lost. A structure didn't count if a molecule had come off, if two like added atoms had bonded, if one lay among the held atoms, or if it stood over 6 Å above the starting top. DFT calculated 2 of them and relaxed 2, with PET-MAD-S choosing the optimiser's steps. The lowest in this cell needn't be the real surface's form, nor one that it can reach.", "known_errors": "This surface's values haven't been checked against measurements. On elemental metals, r²SCAN+rVV10 overbound 14 measured adatoms by a mean 12% of their bonds (0.41 eV), and RPBE erred by 5%. Against nine measured enthalpies of reactions among main-group gases, the bare electronic energies were off by a mean 2% (0.16 eV) in r²SCAN+rVV10, 8% in RPBE, 5% in rev-vdW-DF2 and 2% in HSE06. Against four of tungsten's fluorides, which also lack spin–orbit coupling, r²SCAN+rVV10 overbound by a mean 7% (0.9 eV). Removal energies haven't been checked against measurements, and aren't etch rates. They can jump by several eV between coverages, with how well the hole heals. Of about 1,600 whose remaining atoms another calculation also reached, a fifth were over 10% lower with the rest in its lowest known form. RPBE's removal energies can be far below the others'. In one test each on Si, TiN and HfO₂, relaxing the slabs in RPBE at its own volume raised them by 1, 5 and 19% (up to 0.65 eV), which closed under a fifth of that difference. A second search, twice as hard and from another seed, ended over 0.05 eV a cell above or below the first in 3 of 78 plain overlayers, and in 33 of 76 rebuilt layers. Those 33 differed by a median 3% of the mean reaction energy (0.04 eV), and four by over 10%. On the same structures and one k-point, VASP differed from our DFT code by a mean 0.7% in both 173 reaction energies (0.01 eV) and 100 removal energies (0.03 eV). ", "doubts": ["Some of these results are doubtful; see the notes after them."], "lowest_structure_in_r²SCAN+rVV10": "The added atoms lie on the surface, and break none of its back bonds.", "reaction_energies_eV (negative is downhill)": [{"reaction": "1/2 Br₂(g) → Br(surface)", "mean_from_the_starting_surface": {"r²SCAN+rVV10": -1.97, "RPBE": -1.04, "rev-vdW-DF2": -1.33}, "methods_on_its_sign": "they agree"}, {"reaction": "Br(g) → Br(surface)", "mean_from_the_starting_surface": {"r²SCAN+rVV10": -3.13, "RPBE": -2.16, "rev-vdW-DF2": -2.57}, "methods_on_its_sign": "they agree"}, {"reaction": "HBr(g) → Br(surface) + 1/2 H₂(g)", "mean_from_the_starting_surface": {"r²SCAN+rVV10": -1.44, "RPBE": -0.57, "rev-vdW-DF2": -0.89}, "methods_on_its_sign": "they agree"}], "taking_off_an_atom": {"about": "The energy to take one atom of the surface into the gas, alone or with ligands from within 5 Å. PET-MAD-S ranked up to 12 unlike atoms that have enough within that reach, mostly with only their own and the nearest others, and DFT relaxed what the easiest of those left behind. That had no further search, so each value is an upper bound on its reaction's energy in this cell. A lone atom was taken from a modified site. Bonds and moves are net changes, since a like atom can drop into the hole. Only these products were tried.", "from_this_surface": [{"leaves_as": "VBr(g)", "its_unpaired_electrons_in_r²SCAN+rVV10": 4, "energy_eV": {"r²SCAN+rVV10": 6.83, "RPBE": 5.19, "rev-vdW-DF2": 6.62}, "methods_on_the_sign": "they agree", "bonds_cut": {"V–N": 5}, "its_ligands": "It had 1 of its 1 ligand already.", "atoms_tried": 3, "largest_move_of_the_rest_Å": 0.17, "doubts": ["Some of these results are doubtful; see the notes after them."], "with_the_rest_in_its_lowest_known_form": {"about": "Another calculation reached a lower structure of the remaining atoms, by taking VBr₄ off the surface with added Br (4 in the cell). Getting there from this one may take several hops, which weren't calculated, or only another order of the spins.", "energy_eV": {"r²SCAN+rVV10": 6.56, "RPBE": 5.21, "rev-vdW-DF2": 6.67}, "doubts": ["Some of these results are doubtful; see the notes after them."], "notes_on_the_results": {"doubts": ["It's magnetic in r²SCAN+rVV10 (34.9 μB over all atoms) but hardly or not at all in rev-vdW-DF2, so that may be r²SCAN's known excess of magnetism.", "In r²SCAN+rVV10 the program warned of: unconfirmed state.", "In RPBE the program warned of: unconfirmed state.", "In rev-vdW-DF2 the program warned of: unconfirmed state."]}}, "notes_on_the_results": {"doubts": ["It's magnetic in r²SCAN+rVV10 (33.1 μB over all atoms) but hardly or not at all in rev-vdW-DF2, so that may be r²SCAN's known excess of magnetism.", "In r²SCAN+rVV10 the program warned of: unconfirmed state.", "In RPBE the program warned of: unconfirmed state.", "In rev-vdW-DF2 the program warned of: unconfirmed state."]}}], "from_the_starting_surface": [{"leaves_as": "V(g)", "its_unpaired_electrons_in_r²SCAN+rVV10": 5, "energy_eV": {"r²SCAN+rVV10": 7.63, "RPBE": 6.79, "rev-vdW-DF2": 8.02}, "methods_on_the_sign": "they agree", "bonds_cut": {"V–N": 5}, "atoms_tried": 1, "largest_move_of_the_rest_Å": 0.19, "doubts": ["Some of these results are doubtful; see the notes after them."], "with_the_rest_in_its_lowest_known_form": {"about": "Another calculation reached a lower structure of the remaining atoms, by taking VBr₄ off the surface with added Br (4 in the cell). Getting there from this one may take several hops, which weren't calculated, or only another order of the spins.", "energy_eV": {"r²SCAN+rVV10": 7.47, "RPBE": 6.84, "rev-vdW-DF2": 8.05}, "doubts": ["Some of these results are doubtful; see the notes after them."], "notes_on_the_results": {"doubts": ["It's magnetic in r²SCAN+rVV10 (34.9 μB over all atoms) but hardly or not at all in rev-vdW-DF2, so that may be r²SCAN's known excess of magnetism.", "In r²SCAN+rVV10 the program warned of: unconfirmed state.", "In RPBE the program warned of: unconfirmed state.", "In rev-vdW-DF2 the program warned of: unconfirmed state."]}}, "notes_on_the_results": {"doubts": ["It's magnetic in r²SCAN+rVV10 (34.2 μB over all atoms) but hardly or not at all in rev-vdW-DF2, so that may be r²SCAN's known excess of magnetism.", "In r²SCAN+rVV10 the program warned of: unconfirmed state.", "In RPBE the program warned of: unconfirmed state.", "In rev-vdW-DF2 the program warned of: unconfirmed state."]}}]}, "the_modified_layer": {"about": "All in r²SCAN+rVV10, as means over each group. For the surface's own atoms, two numbers are the values before and after the modification. Bonds are judged by distance. A back bond joins two of the starting surface's atoms, other than H and terminal groups, and counts as broken once it's 25% longer or another atom has gone into it. ICOHP (more negative for a stronger covalent bond, and not a bond energy) and the bond order ICOBI come from our DFT code's own, still provisional projection, and compare only between bonds of the same elements. Bader's charges are left out where their basins are in doubt. Löwdin's depend on the projection, and show only trends.", "added_atoms": [{"atoms": "1 Br, bonded to 1 V", "height_over_those_Å": 2.47, "Bader_charge_e": -0.62, "Löwdin_charge_e": -0.45, "Br–V": {"length_Å": 2.469, "ICOHP_eV": -3.2, "ICOBI": 0.63}}], "lowest_and_highest_added_atom_over_the_starting_top_Å": [2.5, 2.5], "mean_distance_to_the_nearest_like_added_atom_Å": {"Br": 8.18}, "the_surface's_atoms": [{"atoms": "1 V, bonded to 1 Br of the added atoms", "rise_Å": 0.24, "Bader_charge_e": [1.71, 1.7], "change_of_Löwdin_charge_e": -0.02, "size_of_the_Hirshfeld_moment_μB": [0.84, 1.43], "back_bonds_an_atom": {"before": 5.0, "kept": 5.0}, "kept_back_bonds": {"to": "N", "length_Å": [2.034, 2.109], "ICOHP_eV": [-3.53, -2.87], "ICOBI": [0.572, 0.422]}}], "broken_back_bonds_in_the_cell": 0, "the_cell's_net_and_summed_absolute_moments_μB": {"before": [5.45, 36.8], "after": [6.89, 37.2], "note": "19.3 of that last sum lies on the held atoms at the slab's back, and not in the modified layer."}}, "levels_eV": {"work_function_before_and_after": {"r²SCAN+rVV10": [3.64, 5.23], "RPBE": [3.5, 4.81], "rev-vdW-DF2": [4.04, 5.18]}, "its_change": {"r²SCAN+rVV10": 1.59, "RPBE": 1.31, "rev-vdW-DF2": 1.14}}, "other_structures": {"others_that_r²SCAN+rVV10_relaxed_to_within_0.01_to_0.2_eV_a_cell": 1}, "structure": {"about": "Relaxed in r²SCAN+rVV10, in Cartesian Å, and without its 32 deepest atoms.", "cell": [[8.183, 0.0, 0.0], [0.0, 8.183, 0.0], [0.0, 0.0, 26.0]], "added": ["Br 4.11 8.17 10.85"], "others": ["V 4.10 8.18 8.38", "N 6.12 4.08 8.32", "N 0.01 6.15 8.32", "N 8.16 2.02 8.32", "N 2.07 4.11 8.32", "N 2.02 8.17 8.29", "N 4.10 2.07 8.29", "N 4.06 6.09 8.28", "N 6.18 0.03 8.28", "V 6.12 6.15 8.19", "V 2.04 2.04 8.19", "V 0.01 4.08 8.17", "V 2.02 6.18 8.10", "V 6.10 2.08 8.10", "V 0.02 8.15 8.09", "V 4.12 4.06 8.09", "V 2.10 0.02 6.21", "V 4.10 6.17 6.21", "V 6.10 8.17 6.21", "V 4.07 2.00 6.21", "N 2.04 6.14 6.21", "N 6.14 2.05 6.21", "N 0.00 8.18 6.20", "N 4.10 4.09 6.20", "V 8.15 6.11 6.20", "V 6.16 4.12 6.20", "V 0.02 2.06 6.19", "V 2.03 4.07 6.19", "N 6.13 6.14 6.17", "N 0.00 4.09 6.17", "N 2.05 2.04 6.17", "N 4.10 8.18 6.16"]}, "notes_on_the_results": {"doubts": ["It's magnetic in r²SCAN+rVV10 (37.2 μB over all atoms) but hardly or not at all in rev-vdW-DF2, so that may be r²SCAN's known excess of magnetism.", "In r²SCAN+rVV10 the program warned of: unconfirmed state.", "In RPBE the program warned of: unconfirmed state.", "In rev-vdW-DF2 the program warned of: unconfirmed state.", "Of the starting surface: It's magnetic in r²SCAN+rVV10 (36.8 μB over all atoms) but hardly or not at all in rev-vdW-DF2, so that may be r²SCAN's known excess of magnetism.", "Of the starting surface: In r²SCAN+rVV10 the program warned of: unconfirmed state.", "Of the starting surface: In RPBE the program warned of: unconfirmed state.", "Of the starting surface: In rev-vdW-DF2 the program warned of: unconfirmed state."]}, "run_times": ["r²SCAN+rVV10 relaxation of the starting surface in our DFT code, with other functionals' single points (64 atoms): 5,488 s on 16 vCPUs (AMD EPYC).", "r²SCAN+rVV10 relaxations of a gas in our DFT code, with other functionals' single points, 6 runs (1 to 2 atoms): 29 to 2,815 s each on 8 vCPUs (AMD EPYC, AMD EPYC 9755).", "relaxations with the treatment undone, on the learned potential PET-MAD-S (1.6): 69 s on 32 vCPUs (AMD EPYC 9755).", "r²SCAN+rVV10 relaxations of the surfaces that products leave behind, in our DFT code, with other functionals' single points, 2 runs (63 atoms): 2,286 to 3,631 s each on 32 vCPUs (AMD EPYC, AMD EPYC 9755).", "basin hopping on the learned potentials PET-MAD-XS and PET-MAD-S (1.6), 2 runs (65 atoms): 757 to 765 s each on 16 vCPUs (AMD EPYC).", "r²SCAN+rVV10 relaxations of a coverage's candidates in our DFT code, with other functionals' single points (65 atoms): 3,238 s on 32 vCPUs (AMD EPYC).", "relaxations with a learned potential, and not DFT (65 atoms): 1 s on one shared H100.", "a look for atoms to remove, on the learned potential PET-MAD-S (1.6): 25 s on 32 vCPUs (AMD EPYC 9755)."]}